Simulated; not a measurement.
{"formula": "BaPd4SnP2", "space_group": "P4/mmm", "property": "plasma frequency and Fermi velocity", "method": {"name": "r²SCAN", "program": "The DFT code and BoltzTraP2 26.3.1", "known_error": "In our tests on 28 metals, its plasma frequencies missed the measured ones by 13% in the median and were mostly too high, most of all in the magnets Fe and FeSn, at 1.7 and 2.6 times the measured."}, "notes": ["BoltzTraP2 interpolated the bands from 312 irreducible k-points. The sums over the Fermi surface are at 300 K, without spin–orbit coupling. The plasma frequency is Drude's, unscreened. All electrons are taken to have one mean free path λ, which isn't calculated. Correlations that make electrons heavier are left out."], "structure": {"cell": {"a": 4.108, "c": 9.715}, "sites": [["Ba", "1a", 0, 0, 0], ["Pd", "4i", 0, 0.5, 0.3147], ["Sn", "1b", 0, 0, 0.5], ["P", "2h", 0.5, 0.5, 0.1941]], "relaxed_in": "r²SCAN", "starting_structure": "a calculated one from the Alexandria database"}, "values": {"plasma_frequency_eV": 4.29, "rms_fermi_velocity_1e5_m_per_s": 4.99, "resistivity_times_mean_free_path_1e-16_ohm_m2": 13.9, "lowest_plasma_frequency_eV": 2.8, "highest_plasma_frequency_eV": 4.86, "resistivity_times_mean_free_path_along_best_axis_1e-16_ohm_m2": 10.6, "resistivity_times_mean_free_path_along_worst_axis_1e-16_ohm_m2": 35.1}, "ground_state": {"method": "r²SCAN", "program": "dft", "energy_above_hull_meV_per_atom": 58, "magnetic_order": "none"}, "notes_on_the_results": {"notes": ["The plasma frequency is 4.86 eV in the ab plane and 2.80 along c, with a root mean square of 4.29. On their own k-mesh, these sums have 0.58 states per eV and atom at the Fermi level.", "The resistivity times λ is 10.6 × 10⁻¹⁶ Ω m² in the ab plane and 35.1 along c, with a harmonic mean of 13.9."]}, "run_times": {"this_property": ["r²SCAN single point with band energies, 2 runs (8 atoms, 256 k-points): 16 s (bands at 56 k-points) and 19 s (bands at 135 k-points) on 4 vCPUs (AMD EPYC).", "r²SCAN single point with band energies, 3 runs (8 atoms, 256 k-points): from 11 s (bands at 320 k-points) to 21 s (bands at 312 k-points) on 16 vCPUs (AMD EPYC), summing to 46 s.", "BoltzTraP2, band interpolation and Boltzmann transport, 3 runs (8 atoms, 7 bands): from 6 s (56 irreducible k-points) to 8 s (312 irreducible k-points) on 4 vCPUs (AMD EPYC), summing to 21 s.", "Together these used 16 vCPU-minutes."]}}